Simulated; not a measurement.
{"formula": "NaSrRu2O8", "space_group": "I-4", "property": "relaxed structure and formation energy", "method": {"name": "r²SCAN", "program": "dft", "known_error": "On oxides and halides in our tests, it missed measured formation enthalpies by 0.07 eV per atom and volumes by 1% on average. Its competing phases and elements may have used any of our builds. Put on one zero, their energies agreed within 0.13 meV per atom in nine of ten, but about one magnetic run in fifty ended in another state."}, "notes": ["A learned potential took the relaxation's first steps, and DFT finished it. No distortion of lower symmetry was looked for, except any that an order of spins or orbitals brings, so the crystal may be unstable against one.", "The hull is built from a list of measured and predicted phases of these elements, in the same method. Most of those were relaxed by a learned potential and then loosely by DFT, which in a few left the potential's cell as it was.", "In our tests the cohesive energies of 22 transition metals missed by 0.4 eV per atom on average, and a compound carries its elements' errors in proportion.", "The states at the Fermi level are averaged over about 0.1 eV.", "A label such as Ru1 counts that element's sites, in the structure's order.", "The formation energy is relative to bcc Na, fcc Sr (ferromagnetic in r²SCAN, unlike the real metal; the moments lower that metal by about 8 meV per Sr atom), hcp Ru and O₂ molecules.", "Our list of phases has no other structure of this formula, so none was compared.", "Without a U, r²SCAN can turn an insulating oxide or halide with moments into a metal.", "The calculation leaves out spin–orbit coupling, which is strong on Ru, and can change or remove the moments, and with them the order and any gap.", "r²SCAN can give a metal moments that are too large, or that the real one lacks, and can choose the wrong order."], "caution": "Some of these results are doubtful; see the notes after them.", "structure": {"cell": {"a": 5.329, "c": 11.951}, "sites": [["Na", "2a", 0, 0, 0], ["Sr", "2c", 0, 0.5, 0.25], ["Ru", "2b", 0, 0, 0.5], ["Ru", "2d", 0, 0.5, 0.75], ["O", "8g", 0.1331, 0.2579, 0.8294], ["O", "8g", 0.1383, 0.7618, 0.4207]], "relaxed_in": "r²SCAN", "before_relaxation": {"source": "a calculated one from the Alexandria database", "space_group": "I-4", "cell": {"a": 5.422, "c": 12.223}, "sites": [["Na", "2a", 0, 0, 0], ["Sr", "2c", 0, 0.5, 0.25], ["Ru", "2b", 0, 0, 0.5], ["Ru", "2d", 0, 0.5, 0.75], ["O", "8g", 0.1321, 0.2572, 0.8284], ["O", "8g", 0.1332, 0.7614, 0.42]]}}, "values": {"formation_energy_eV_per_atom": -1.483, "energy_above_hull_meV_per_atom": 25, "cohesive_energy_eV_per_atom": 4.67, "band_gap_eV": 0.0, "states_at_fermi_level_per_eV_per_atom": 0.39, "unenhanced_sommerfeld_coefficient_mJ_per_K2_per_mol_of_atoms": 0.91, "density_g_per_cm3": 4.31, "volume_Å3_per_atom": 14.14, "magnetic_order": "ferromagnetic", "kind_of_order_is_decided_in_this_method": false, "net_moment_μB_per_formula_unit": 3.0, "dimensions_of_bonding": 3, "is_polar": false, "nearest_neighbours_Å": {"Ru–O": 1.75, "Na–O": 2.56, "Sr–O": 2.57}, "neighbours": {"Na": "8 O at 2.56 Å [NaO₈ triangular dodecahedron]", "Sr": "8 O (4 at 2.57 and 4 at 2.58 Å) [SrO₈ triangular dodecahedron]", "Ru1": "4 O at 1.75 Å [RuO₄ tetrahedron, angles 107 to 114°]", "Ru2": "4 O at 1.75 Å [RuO₄ tetrahedron, angles 107 to 114°]", "O1": "1 Ru at 1.75 Å, 1 Na at 2.56 Å and 1 Sr at 2.57 Å", "O2": "1 Ru at 1.75 Å, 1 Na at 2.56 Å and 1 Sr at 2.58 Å"}, "shortest_distances_of_other_pairs_Å": {"Na–Ru": 3.77, "Sr–Ru": 3.77}, "lowest_mixture_of_other_formulas": [{"formula": "SrRu2O6", "space_group": "P-31m", "share_of_atoms": 0.375, "formation_energy_eV_per_atom": -1.666, "structure_is_from": "the Materials Project"}, {"formula": "Na2RuO4", "space_group": "P2_1/c", "share_of_atoms": 0.292, "formation_energy_eV_per_atom": -1.469, "structure_is_from": "the Materials Project"}, {"formula": "SrRuO4", "space_group": "I4_1/a", "share_of_atoms": 0.25, "formation_energy_eV_per_atom": -1.81, "structure_is_from": "our own calculations"}, {"formula": "O2", "space_group": "C2/m", "share_of_atoms": 0.083, "formation_energy_eV_per_atom": -0.028, "structure_is_from": "the Materials Project"}], "energy_above_that_mixture_meV_per_atom": 25}, "notes_on_the_results": {"notes": ["Through its 8 O, Na shares edges with 4 Sr, and corners with 8 Ru. Through its 8 O, Sr shares edges with 4 Na, and corners with 8 Ru. Through its 4 O, each Ru shares corners with 4 Na and 4 Sr.", "The magnetic order is undecided, since the lowest states are too close to rank with confidence.", "The Ru ions lie on a symmetry axis and, by a rough count from the net moment, may have their d level partly filled. Uniform strains that split it led to no clearly lower state, but no run started from a Jahn–Teller distortion that alternates from ion to ion. So r²SCAN could have missed a gap that needs such a distortion, or an order of the orbitals or charges."]}, "run_times": {"relaxation_and_ground_state": ["The learned potential PET-MAD, first guess at the structure, which DFT may not use (12 atoms): 16 s on 4 vCPUs (AMD EPYC).", "r²SCAN single point, 9 runs (12 atoms): from 18 s (75 k-points, spin-polarised) to 37 s (128 k-points, spin-polarised, light settings) on 4 vCPUs (Intel Xeon), summing to 4.5 min.", "r²SCAN single point, 10 runs (spin-polarised): from 10 s (12 atoms, 256 k-points, light settings) to 2.0 min (24 atoms, 300 k-points) on 16 vCPUs (Intel Xeon), summing to 9.1 min.", "r²SCAN relaxation, 6 runs (spin-polarised): from 16 s (12 atoms, 245 k-points, 5 steps) to 83 s (24 atoms, 140 k-points, 5 steps) on 16 vCPUs, summing to 5.2 min.", "r²SCAN single point with band energies, 2 runs (12 atoms, 600 k-points, spin-polarised): 23 s (bands at 51 k-points) and 32 s (bands at 193 k-points) on 16 vCPUs (Intel Xeon).", "Together these used 4.4 vCPU-hours."]}}